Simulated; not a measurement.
{"material": "amorphous SiO₂/largely crystalline HfO₂ with an oxide layer of 50% Sm and 50% Te", "family": "dipole layers between amorphous silica and largely crystalline hafnia", "design": {"dopant": "Sm", "codopant": "Te", "share": 50}, "added_cations_1e14_per_cm2": {"Sm": 3.63, "Te": 3.63}, "method": "Learned potentials made this structure. NEP89 quenched the two films, and PET-MAD relaxed them, and then, with every mass set to 25 u, melted the middle of the stack at 5000 K, held it at 3200 K for 4.5 ps, cooled it to 1400 K in 9 ps and then to 100 K, and relaxed it. r²SCAN in our DFT code at 500 eV (PAW, Γ point, dipole correction) then relaxed it for up to 12 steps, towards 0.12 eV/Å. Atoms tagged 0 stayed where the potentials put them, and those tagged 2 moved as one body. The undoped stacks' and crystalline oxides' values were calculated beforehand in our DFT code, with the same PAW files. A threshold shift is the vacuum step of a blank, which is the same stack with a layer of HfO₂, less this stack's. The learned potential is poor for open 4f shells, so it melted Y in place of Sm, and only the DFT relaxation tells the two apart. There Sm is trivalent, with its 4f electrons held in the core, so their levels are left out of the gap.", "check_against_measurements": "This method missed its check: for six elements, differences between mean shifts were 0.32 V off, where 0.25 was allowed and predicting no change gives 0.44. That supports a large change's direction, and not its size. The other quantities are unchecked. No measured shift was compared for Sm. No measured shift was compared for Te.", "limits": "There is no silicon channel, gate metal or fixed charge, and the layer was put at the interface by hand. The potentials have no explicit long-range electrostatics. PET-MAD's energies favour large dipoles more than r²SCAN's do, so it probably exaggerates differences between layers. The slab's free faces can set its gap. The melt's height is fixed by an assumed volume for each oxide, which the added thickness mostly repeats.", "note": "This is one small glass. Its step scatters from glass to glass by 0.6 to 1.2 V, depending on the layer, so only the mean of many is a prediction. A state's shares are as our DFT code divides it among the atoms, and another division would give other shares.", "caution": "Some of these results are doubtful; see the notes after them.", "zero_of_the_shifts": "The blank only adds HfO₂ to HfO₂, which should shift nothing, yet its vacuum step lies 0.26 ± 0.05 V from that of the stack with no layer, for an unknown cause. So the zero of these shifts is unsure by about that much, and those from the blank were mostly more negative than the measured ones.", "threshold_shift_of_all_cells_V": {"mean": -0.492, "standard_error": 0.078, "cells": 128, "mean_from_the_stack_with_no_layer": -0.228}, "r2SCAN": {"vacuum_step_hafnia_less_silica_eV": -0.129, "slab_gap_eV": 2.568, "highest_filled_state_shares": {"O": 0.95, "Si": 0.0, "Hf": 0.05, "Sm": 0.0, "Te": 0.0}, "lowest_empty_state_shares": {"O": 0.42, "Si": 0.02, "Hf": 0.0, "Sm": 0.01, "Te": 0.54}, "threshold_shift_V": -1.712, "largest_force_left_eV_per_angstrom": 0.097, "dopants": {"Sm": {"effective_coordination_number": 5.92, "oxygen_bond_angstrom": 2.352, "share_of_its_oxygens_on_Si": 0.3, "share_of_its_oxygens_on_Hf": 0.7}, "Te": {"effective_coordination_number": 3.2, "oxygen_bond_angstrom": 1.912, "share_of_its_oxygens_on_Si": 0.29, "share_of_its_oxygens_on_Hf": 0.5}}, "Si_O_Si_bridges": 42, "oxygens_on_one_Si": 12, "O_O_bonds": 0}, "structure_from_the_learned_potentials": {"cell_angstrom": [10.5, 10.5, 30.0], "elements": "O Si O Si O O Si Si O Si O Si O O O O Si O O O O Si Si O O O Si O O O O O Si O O O O Si O O O O Si O O Si Si Si O O O Si O O Si O O O O O O Si Si O O O O O Si Si Si Si O Hf O O Hf O O O Hf Hf O O O Hf O Hf O Hf O O Hf O O O O Hf O O O O O Hf Hf O O Hf Hf O O Hf Hf O Hf O O Hf O O O O O O O O Hf O Hf O Hf O O O O O O Hf O O O Hf Hf Hf Sm O Te O Sm Sm Te O O O O O Te Sm O O O O Te O O O", "tags": "0011100001111100010101111001100101010111011010111111001101100000000000111122222221121211112122221211111121212222222221211112222111221212111121111111111111111111111111", "positions_angstrom": [[10.264, 2.8, 5.572], [2.263, 7.018, 7.116], [3.142, 8.222, 13.905], [6.413, 9.589, 12.788], [2.526, 5.93, 11.08], [3.798, 2.827, 8.361], [10.419, 5.594, 7.612], [8.931, 3.667, 6.081], [3.517, 6.931, 6.113], [3.939, 8.562, 15.298], [7.331, 1.291, 9.681], [3.666, 2.369, 9.941], [8.074, 1.935, 12.318], [4.724, 1.192, 10.264], [2.628, 7.058, 8.697], [5.298, 7.05, 7.937], [6.586, 6.3, 8.529], [6.86, 0.053, 14.081], [7.691, 7.498, 8.594], [9.04, 6.69, 10.779], [1.378, 5.684, 6.933], [0.509, 1.233, 14.62], [3.462, 9.085, 12.524], [9.256, 2.765, 10.166], [0.273, 0.261, 11.012], [4.754, 1.205, 6.42], [3.985, 2.627, 6.757], [6.538, 9.934, 11.16], [0.974, 1.728, 13.116], [5.816, 10.239, 8.39], [1.142, 0.468, 6.202], [3.606, 8.218, 11.138], [9.658, 3.0, 8.642], [2.391, 10.243, 12.314], [2.437, 2.69, 6.208], [5.094, 5.404, 12.193], [10.167, 6.987, 8.388], [6.383, 4.943, 11.292], [3.927, 3.757, 10.728], [6.948, 8.103, 12.993], [7.506, 3.908, 5.294], [1.119, 8.191, 10.57], [6.064, 0.328, 9.887], [3.308, 9.922, 7.512], [9.618, 1.909, 15.08], [5.055, 7.336, 6.35], [0.354, 9.532, 9.992], [9.057, 7.558, 9.406], [6.327, 5.91, 10.043], [7.561, 5.228, 12.41], [9.327, 9.093, 9.746], [3.566, 4.902, 11.79], [1.452, 8.335, 6.608], [1.031, 9.946, 8.609], [2.496, 7.361, 10.293], [2.269, 1.868, 10.648], [5.306, 8.948, 6.126], [2.921, 4.466, 13.201], [6.677, 3.477, 10.758], [5.923, 6.235, 5.484], [10.247, 4.506, 8.794], [1.723, 9.815, 7.187], [6.281, 4.722, 6.056], [6.855, 5.044, 7.545], [4.933, 3.802, 6.128], [8.547, 2.899, 7.464], [9.44, 5.187, 6.391], [0.447, 2.175, 8.057], [0.943, 2.064, 6.487], [4.836, 10.209, 7.085], [1.507, 0.97, 11.78], [7.84, 2.31, 10.816], [5.582, 8.233, 15.325], [0.726, 9.388, 19.129], [0.624, 6.338, 24.642], [0.619, 8.78, 24.704], [9.374, 2.392, 24.281], [2.37, 6.387, 22.683], [4.12, 6.337, 24.64], [2.371, 1.14, 22.699], [2.37, 7.633, 24.272], [3.6, 3.856, 19.222], [7.483, 1.419, 19.138], [9.37, 9.112, 22.89], [3.878, 2.944, 17.363], [5.873, 2.392, 24.281], [4.134, 10.194, 21.036], [6.279, 10.21, 16.206], [1.931, 2.885, 19.936], [2.343, 6.463, 20.53], [5.868, 6.391, 22.683], [7.716, 3.687, 17.614], [0.623, 4.974, 23.165], [2.371, 3.858, 22.884], [7.622, 8.78, 24.706], [0.622, 3.536, 24.7], [7.698, 10.27, 21.111], [9.371, 7.636, 24.274], [9.842, 8.316, 19.956], [4.773, 7.068, 19.261], [2.165, 8.224, 19.871], [7.142, 7.504, 20.31], [3.503, 7.731, 16.605], [9.015, 6.665, 20.563], [4.121, 10.226, 23.182], [0.736, 0.134, 20.944], [9.374, 6.388, 22.687], [0.285, 4.128, 19.301], [7.622, 10.228, 23.184], [5.873, 3.862, 22.886], [7.623, 1.094, 24.658], [2.372, 2.389, 24.282], [0.621, 10.226, 23.182], [9.375, 3.858, 22.882], [7.625, 4.974, 23.163], [0.625, 1.092, 24.658], [4.119, 8.778, 24.702], [9.197, 1.004, 20.516], [4.123, 1.092, 24.657], [5.588, 4.422, 19.006], [3.975, 5.16, 20.996], [4.851, 5.589, 15.28], [8.446, 9.982, 16.42], [5.872, 9.116, 22.894], [7.625, 3.537, 24.696], [5.872, 1.144, 22.699], [5.871, 7.634, 24.272], [2.162, 5.285, 18.899], [6.099, 2.44, 18.267], [4.81, 9.798, 12.92], [4.121, 4.974, 23.165], [2.37, 9.112, 22.891], [7.658, 5.088, 21.08], [9.372, 1.138, 22.701], [9.368, 5.625, 18.897], [7.62, 6.339, 24.636], [9.602, 2.882, 20.214], [2.747, 1.063, 20.557], [0.554, 5.553, 20.977], [2.358, 0.332, 18.646], [4.121, 3.535, 24.698], [3.208, 1.033, 17.023], [5.315, 7.175, 17.358], [5.923, 5.871, 20.506], [7.445, 2.349, 14.29], [0.541, 8.941, 17.102], [3.857, 4.036, 14.898], [0.203, 10.078, 14.525], [6.764, 6.434, 14.327], [6.029, 9.523, 19.998], [8.671, 5.077, 16.78], [4.431, 2.137, 19.873], [7.962, 4.481, 15.011], [6.922, 1.649, 16.372], [9.369, 6.722, 13.696], [9.957, 0.454, 18.736], [9.81, 8.88, 15.713], [9.079, 1.773, 17.3], [6.206, 8.879, 17.789], [5.247, 3.031, 14.197], [5.128, 0.657, 17.728], [10.372, 3.565, 17.451], [9.482, 5.612, 12.275], [7.121, 6.37, 16.701], [4.049, 10.173, 15.667], [1.701, 1.418, 15.712]]}, "structure_after_r2SCAN": {"cell_angstrom": [10.5, 10.5, 30.0], "elements": "O Si O Si O O Si Si O Si O Si O O O O Si O O O O Si Si O O O Si O O O O O Si O O O O Si O O O O Si O O Si Si Si O O O Si O O Si O O O O O O Si Si O O O O O Si Si Si Si O Hf O O Hf O O O Hf Hf O O O Hf O Hf O Hf O O Hf O O O O Hf O O O O O Hf Hf O O Hf Hf O O Hf Hf O Hf O O Hf O O O O O O O O Hf O Hf O Hf O O O O O O Hf O O O Hf Hf Hf Sm O Te O Sm Sm Te O O O O O Te Sm O O O O Te O O O", "tags": "0011100001111100010101111001100101010111011010111111001101100000000000111122222221121211112122221211111121212222222221211112222111221212111121111111111111111111111111", "positions_angstrom": [[10.264, 2.8, 5.572], [2.263, 7.018, 7.116], [3.043, 8.205, 13.759], [6.453, 9.496, 12.71], [2.584, 5.941, 11.07], [3.798, 2.827, 8.361], [10.419, 5.594, 7.612], [8.931, 3.667, 6.081], [3.517, 6.931, 6.113], [3.836, 8.539, 15.16], [7.342, 1.269, 9.617], [3.689, 2.381, 9.942], [8.051, 1.796, 12.241], [4.748, 1.204, 10.269], [2.628, 7.058, 8.697], [5.298, 7.05, 7.937], [6.586, 6.3, 8.529], [6.855, -0.043, 13.995], [7.691, 7.498, 8.594], [9.044, 6.623, 10.728], [1.378, 5.684, 6.933], [0.471, 1.197, 14.499], [3.464, 9.088, 12.427], [9.25, 2.765, 10.159], [0.283, 0.264, 10.988], [4.754, 1.205, 6.42], [3.985, 2.627, 6.757], [6.559, 9.882, 11.092], [1.005, 1.763, 13.04], [5.816, 10.239, 8.39], [1.142, 0.468, 6.202], [3.628, 8.255, 11.027], [9.658, 3.0, 8.642], [2.467, 10.306, 12.214], [2.437, 2.69, 6.208], [5.149, 5.353, 12.221], [10.167, 6.987, 8.388], [6.408, 4.896, 11.254], [3.949, 3.752, 10.76], [7.037, 8.027, 12.904], [7.506, 3.908, 5.294], [1.116, 8.174, 10.568], [6.073, 0.32, 9.874], [3.308, 9.922, 7.512], [9.578, 1.865, 14.927], [5.055, 7.336, 6.35], [0.356, 9.518, 9.993], [9.058, 7.55, 9.408], [6.28, 5.878, 10.023], [7.634, 5.146, 12.314], [9.329, 9.081, 9.755], [3.582, 4.901, 11.824], [1.452, 8.335, 6.608], [1.031, 9.946, 8.609], [2.5, 7.36, 10.28], [2.261, 1.895, 10.571], [5.306, 8.948, 6.126], [2.89, 4.546, 13.217], [6.666, 3.426, 10.716], [5.923, 6.235, 5.484], [10.247, 4.506, 8.794], [1.723, 9.815, 7.187], [6.281, 4.722, 6.056], [6.855, 5.044, 7.545], [4.933, 3.802, 6.128], [8.547, 2.899, 7.464], [9.44, 5.187, 6.391], [0.447, 2.175, 8.057], [0.943, 2.064, 6.487], [4.836, 10.209, 7.085], [1.525, 0.996, 11.714], [7.837, 2.261, 10.774], [5.448, 8.131, 15.149], [0.692, 9.194, 18.862], [0.58, 6.179, 24.433], [0.574, 8.62, 24.494], [9.329, 2.232, 24.072], [2.325, 6.228, 22.474], [4.075, 6.177, 24.431], [2.326, 0.98, 22.49], [2.325, 7.474, 24.063], [3.576, 3.74, 19.079], [7.377, 1.271, 19.038], [9.326, 8.953, 22.681], [3.867, 2.853, 17.144], [5.828, 2.232, 24.072], [4.021, 10.076, 20.848], [6.265, 10.061, 16.065], [1.89, 2.779, 19.758], [2.321, 6.344, 20.324], [5.823, 6.232, 22.473], [7.684, 3.609, 17.398], [0.579, 4.815, 22.956], [2.326, 3.698, 22.675], [7.577, 8.62, 24.496], [0.577, 3.377, 24.49], [7.714, 10.071, 20.922], [9.326, 7.476, 24.064], [9.879, 8.105, 19.766], [4.635, 6.892, 19.089], [2.146, 8.1, 19.674], [7.097, 7.348, 20.069], [3.369, 7.774, 16.488], [8.954, 6.53, 20.38], [4.077, 10.067, 22.972], [0.69, -0.019, 20.725], [9.329, 6.228, 22.477], [0.286, 4.049, 19.059], [7.578, 10.068, 22.974], [5.828, 3.703, 22.677], [7.578, 0.935, 24.449], [2.327, 2.23, 24.072], [0.576, 10.067, 22.973], [9.33, 3.698, 22.673], [7.58, 4.814, 22.954], [0.58, 0.933, 24.449], [4.075, 8.619, 24.492], [9.17, 0.814, 20.329], [4.078, 0.933, 24.448], [5.562, 4.279, 18.839], [3.93, 4.994, 20.8], [4.648, 5.506, 15.475], [8.408, 9.822, 16.222], [5.828, 8.957, 22.685], [7.58, 3.377, 24.487], [5.827, 0.984, 22.49], [5.826, 7.475, 24.063], [2.158, 5.167, 18.677], [6.07, 2.324, 18.105], [4.849, 9.691, 12.842], [4.076, 4.814, 22.955], [2.326, 8.953, 22.681], [7.608, 4.926, 20.874], [9.328, 0.979, 22.491], [9.301, 5.488, 18.72], [7.575, 6.18, 24.427], [9.592, 2.636, 19.694], [2.635, 0.923, 20.365], [0.529, 5.39, 20.76], [2.257, 0.198, 18.441], [4.076, 3.376, 24.488], [3.193, 0.918, 16.884], [5.149, 7.018, 17.193], [5.893, 5.748, 20.32], [7.335, 2.349, 14.223], [0.478, 8.766, 16.837], [3.617, 3.998, 15.006], [0.173, 10.054, 14.342], [6.592, 6.285, 14.213], [5.953, 9.538, 19.741], [8.628, 5.065, 16.655], [4.36, 1.976, 19.628], [7.972, 4.485, 14.857], [6.892, 1.497, 16.285], [9.62, 6.624, 13.536], [9.8, 0.127, 18.565], [9.761, 8.786, 15.44], [9.127, 1.724, 17.216], [6.137, 8.702, 17.57], [5.048, 3.062, 14.313], [5.087, 0.497, 17.604], [10.412, 3.61, 17.172], [9.56, 5.498, 12.157], [7.016, 6.261, 16.588], [4.003, 10.149, 15.468], [1.637, 1.345, 15.628]]}, "notes_on_the_results": {"known_limit": "Where our DFT code holds a lanthanide's 4f shell in the core, it uses pslibrary's PAW files with an added f projector. That projector was set by agreement with VASP, so a repeat in VASP isn't wholly independent. "}, "run_times": ["melt and quench of 2 cells with the learned potential PET-MAD, 64 runs (166 atoms): 2,149 to 7,914 s each on 4 vCPUs (AMD EPYC, Intel Xeon).", "r²SCAN relaxation in our DFT code, 128 runs (166 atoms): 129 to 959 s each on 16 vCPUs (AMD EPYC, Intel Xeon).", "HSE06 single point in our DFT code, 4 runs (166 atoms): 522 to 1,186 s each on 16 vCPUs (AMD EPYC, Intel Xeon)."]}